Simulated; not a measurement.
{"formula": "Zn2TeSe", "space_group": "I-42d", "property": "thermal expansion", "method": {"name": "the quasi-harmonic approximation to first order (Grüneisen's relation), by finite displacements in r²SCAN+rVV10", "program": "The DFT code for the forces and stresses, with our own scripts for the phonons and their sums", "known_error": "In our test of r²SCAN on 31 insulators without moments, mostly simple and all bonded in three dimensions, the mean coefficient near 300 K was typically 9% from the measured one, and nine in ten were within 20%, while the seven whose axes were compared, all uniaxial, were typically 1 × 10⁻⁶/K off along an axis and 4 at worst, which a crystal that expands more may exceed."}, "notes": ["The phonons are frozen waves at 3 special wavevectors, in supercells of up to 16 atoms, with the crystal pulled and pushed by up to 0.8%.", "The modes and the stiffness are kept as at 0 K, so above 300 K a real crystal's coefficient usually rises further than these do.", "The full quasi-harmonic approximation, which lets the crystal soften as it swells and here, as a simplification, takes each frequency as a straight line in the strain, tends to overshoot in insulators.", "The listed modes are at the volume of 0 K, and their Grüneisen parameters are for pressure from all sides. A single mode's is less sure than a group's, above all at a low frequency.", "Left out are defects, melting and other changes of phase, and any anharmonicity beyond the modes' shift with strain.", "A mean coefficient is over the directions, and at one temperature unless a range is named. The bulk moduli are Reuss's bound. Those at 0 and 300 K are the static lattice's at those temperatures' volumes, so they have only the softening that comes from swelling. The modes are grouped by frequency, and their Grüneisen parameters are weighted by heat capacity. Those, the thermal pressures and any compliances are at the volume of 0 K with zero-point motion, and the mean coefficient is the thermal pressure over three times the modulus there.", "Wavevectors q are in the reciprocal axes of the conventional cell.", "The values leave out spin–orbit coupling.", "The remaining notes are on the crystal's structure and ground state.", "The gap in r²SCAN+rVV10 is typically 20 to 30% too narrow, by our tests.", "With spin–orbit coupling a gap in r²SCAN+rVV10 is usually too narrow, so it needn't be nearer the real one than the gap without."], "structure": {"cell": {"a": 5.861, "c": 11.712}, "sites": [["Zn", "8d", 0.274, 0.25, 0.125], ["Te", "4a", 0, 0, 0], ["Se", "4b", 0, 0, 0.5]], "relaxed_in": "r²SCAN+rVV10", "starting_structure": "a calculated one from the Alexandria database"}, "values": {"mean_linear_expansion_at_300_K_1e-6_per_K": 7.6, "expansion_by_axis_at_300_K_1e-6_per_K": {"a": 7.3, "b": 7.3, "c": 8.4}, "thermal_pressure_by_axis_at_300_K_MPa_per_K": {"a": 1.3, "b": 1.3, "c": 1.4}, "compliances_at_0_K_per_TPa": {"S11 + S12": 13.7, "S13": -7.95, "S33": 21.5}, "mean_linear_expansion_by_temperature_1e-6_per_K": {"100 K": 4.1, "200 K": 6.9, "300 K": 7.6, "400 K": 7.9, "500 K": 8.0, "700 K": 8.2, "1000 K": 8.2, "1300 K": 8.2}, "mean_linear_expansion_from_300_to_1000_K_1e-6_per_K": 8.1, "fully_quasi_harmonic_expansion_at_300_K_1e-6_per_K": 8.0, "mean_gruneisen_parameter_at_300_K": 0.86, "mean_frequency_by_third_of_the_modes_cm-1": {"lowest": 63, "middle": 157, "highest": 204}, "gruneisen_parameter_by_third_of_the_modes": {"lowest": -0.6, "middle": 1.4, "highest": 1.8}, "part_of_mean_expansion_by_third_of_the_modes_1e-6_per_K": {"lowest": -1.7, "middle": 4.3, "highest": 5.1}, "thermal_pressure_at_300_K_MPa_per_K": 1.3, "zero_point_swelling_percent_of_volume": 0.38, "volume_at_300_K_Å3_per_atom": 25.34, "density_at_300_K_g_per_cm3": 5.53, "static_bulk_modulus_GPa": 59, "bulk_modulus_at_0_K_GPa": 59, "bulk_modulus_at_300_K_GPa": 58, "heat_capacity_at_constant_pressure_at_300_K_J_per_K_mol_atoms": 24.0, "specific_heat_at_300_K_J_per_g_K": 0.284, "calculated_wavevectors": [{"at": "q = (0, 0, 1)", "percent_of_zone": 25.0, "modes_as_cm-1_and_gruneisen_parameter": [[53, -0.8], [53, -0.8], [55, -0.4], [55, -0.4], [62, -1.3], [62, -1.3], [64, -1.1], [64, -1.1], [105, 1.3], [105, 1.3], [166, 1.4], [166, 1.4], [177, 1.94], [177, 1.94], [187, 1.68], [187, 1.68], [191, 1.3], [191, 1.3], [195, 1.84], [195, 1.84], [207, 2.1], [207, 2.1], [225, 1.43], [225, 1.43]]}, {"at": "q = (1/2, 0, 1/2)", "percent_of_zone": 50.0, "modes_as_cm-1_and_gruneisen_parameter": [[52, -0.5], [56, -0.3], [64, -0.3], [65, 0.0], [66, -0.3], [69, -0.4], [85, -0.1], [86, 0.0], [107, 1.2], [115, 1.2], [144, 1.3], [147, 1.1], [173, 1.47], [180, 1.86], [180, 1.77], [180, 1.77], [183, 1.62], [195, 1.7], [200, 1.94], [201, 1.91], [212, 1.99], [213, 1.83], [215, 1.77], [222, 1.33]]}, {"at": "q = (1/2, 1/2, 0)", "percent_of_zone": 25.0, "modes_as_cm-1_and_gruneisen_parameter": [[47, -1.4], [47, -1.4], [48, -1.4], [48, -1.4], [56, -0.7], [56, -0.7], [80, 0.1], [80, 0.1], [128, 1.1], [128, 1.1], [156, 0.7], [156, 0.7], [178, 1.75], [178, 1.75], [185, 1.69], [185, 1.69], [186, 1.68], [186, 1.68], [199, 1.87], [199, 1.87], [205, 2.0], [205, 2.0], [216, 1.81], [216, 1.81]]}]}, "ground_state": {"method": "r²SCAN+rVV10", "program": "dft", "energy_above_hull_meV_per_atom": 14, "magnetic_order": "none"}, "notes_on_the_results": {"notes": ["As a check, a set that samples the zone more coarsely (2 special wavevectors, in supercells of up to 16 atoms) gives a mean coefficient of 7.7 × 10⁻⁶/K and a mean Grüneisen parameter of 0.86, both at 300 K. Along an axis the two sets' coefficients differ by up to 0.2 × 10⁻⁶/K. Both sets were chosen by the learned potentials PET-OMAD and PET-MAD, which give 7.6 and 8.9 × 10⁻⁶/K for the mean coefficient at 300 K, on structures that the potentials relaxed and DFT didn't.", "In the coarser set of wavevectors, the Grüneisen parameters of the groups of modes differ by up to 0.07, and their mean frequencies by up to 1%.", "Modes with a negative Grüneisen parameter cancel 18% of what the rest adds to the mean coefficient. In the coarser set that share is 18%.", "In DFT the crystal has no imaginary mode at the wavevectors that were calculated for these numbers, near the volume that zero-point motion gives it. It is stable throughout the zone in the learned potentials PET-OMAD, PET-MAD and PET-OMat, on structures that the potentials relaxed and DFT didn't.", "A separate calculation of its harmonic spectrum, by frozen waves, found no imaginary mode at its own wavevectors.", "The remaining notes are on the crystal's structure and ground state.", "An estimate puts this formula's other structure higher. It rests on a stored DFT result in the DFT code's r²SCAN, shifted by a fit to the scale of the DFT code's r²SCAN+rVV10. Only the shift depends on a structure that a learned potential relaxed."]}, "run_times": {"this_property": ["The learned potential PET-OMAD, relaxation, and quasi-harmonic phonons in supercells (8-atom unit cell): 2.0 min on 4 vCPUs (AMD EPYC).", "The learned potential PET-MAD, relaxation, and quasi-harmonic phonons in supercells (8-atom unit cell): 2.8 min on 4 vCPUs (AMD EPYC).", "The learned potential PET-OMat, relaxation, and quasi-harmonic phonons in supercells (8-atom unit cell): 2.1 min on 4 vCPUs (AMD EPYC).", "r²SCAN+rVV10 single point, 12 runs (8 atoms, 147 k-points): 12 to 18 s each on 4 vCPUs (AMD EPYC), summing to 2.9 min.", "r²SCAN+rVV10 single point, 88 runs (16 atoms): from 13 s (72 k-points) to 24 s (64 k-points) on 16 vCPUs, summing to 27 min.", "Together these used 7.8 vCPU-hours."]}}